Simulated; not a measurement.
{"formula": "B3N3H12", "space_group": "Pbcm", "property": "orbital make-up of the electronic states", "method": {"name": "r²SCAN+rVV10, with Löwdin's projections of the states", "program": "our DFT code", "known_error": "In our tests on 61 crystals, our DFT code and VASP agreed within 0.05 eV on a centre and 1 point on a share nine times in ten, but another choice of orbitals often changes a share by 10 to 60% of itself, and typically moves a centre by 0.1 eV, or by 0.3 for an early metal's d and 0.7 for a metal's p."}, "notes": ["Our DFT code projects the states on free atoms' orbitals, made orthogonal by Löwdin's method, and our own script averages over energy, so counts and shares are approximate.", "A shell's centre is the mean energy of the middle 80% of its filled states, over all its element's atoms, and its marks are the means around their 10% and 90% points. Its count includes its share of the bonds, so a formally empty shell has one too.", "What a shell has below the lowest energy that is counted, as in the 2s bands of N, O and F, is left out, so its count can be short.", "Energies are from the valence-band top, and states are counted down to −12 eV. A shell may have gaps between its marks, so its centre is a mean and needn't be a level. Weight in a distant band can pull a mark far out, and the centre too.", "The shares of the highest filled and the lowest empty state are means over any states that are degenerate with them. Those within 0.3 eV can differ, since a flatter band nearby can outweigh that state.", "The remaining notes are on the crystal's structure and ground state.", "In a crystal of molecules, the gap in r²SCAN+rVV10 was typically 35 to 45% narrower than by G₀W₀ in our tests."], "caution": "Some of these results are doubtful; see the notes after them.", "values": {"filled_shells": {"N 2p": {"electrons_per_atom": 4.1, "centre_eV": -5.18, "lower_mark_eV": -7.4, "upper_mark_eV": -1.8}, "H 1s": {"electrons_per_atom": 0.7, "centre_eV": -3.22, "lower_mark_eV": -7.2, "upper_mark_eV": -0.4}, "B 2p": {"electrons_per_atom": 2.1, "centre_eV": -2.11, "lower_mark_eV": -5.7, "upper_mark_eV": -0.4}}, "shares_within_0.3_eV_of_the_valence_band_top_percent": {"H 1s": 48, "B 2p": 40, "N 2p": 12, "the rest": 1}, "shares_within_0.3_eV_of_the_conduction_band_bottom_percent": {"B 2p": 29, "H 1s": 17, "N 2p": 1, "the rest": 52}, "shares_of_the_highest_filled_state_percent": {"H 1s": 48, "B 2p": 41, "N 2p": 10, "the rest": 1}, "shares_of_the_lowest_empty_state_percent": {"B 2p": 36, "H 1s": 10, "the rest": 54}}, "structure": {"cell": {"a": 4.283, "b": 12, "c": 10.979}, "sites": [["N", "4d", 0.2443, 0.1322, 0.25], ["N", "8e", 0.245, 0.5506, 0.6346], ["H", "4d", 0.007, 0.1407, 0.25], ["H", "4d", 0.243, 0.7898, 0.25], ["H", "4d", 0.3261, 0.2121, 0.25], ["H", "4d", 0.3595, 0.3794, 0.25], ["H", "8e", 0.0076, 0.5548, 0.627], ["H", "8e", 0.2443, 0.1215, 0.0409], ["H", "8e", 0.3259, 0.5899, 0.5585], ["H", "8e", 0.36, 0.576, 0.1268], ["B", "4d", 0.3559, 0.8828, 0.25], ["B", "8e", 0.3556, 0.0745, 0.1293]], "relaxed_in": "r²SCAN+rVV10", "starting_structure": "a measured one from the Crystallography Open Database"}, "ground_state": {"method": "r²SCAN+rVV10", "program": "our DFT code", "energy_above_hull_meV_per_atom": 53, "magnetic_order": "none"}, "notes_on_the_results": {"notes": ["The rest of the states lies in shells that aren't named, such as most elements' outer s, or in no orbital, as between the atoms. At the conduction-band bottom it is so large that the named shells are a poor description.", "The remaining notes are on the crystal's structure and ground state.", "Its volume ends 6% smaller than in the measured structure from which it began. The calculation leaves out thermal and zero-point expansion."]}, "run_times": {"this_property": ["Our DFT code, r²SCAN+rVV10 single point with density of states (72 atoms, 54 k-points, 325-point k-mesh for the density of states): 53 s on 16 vCPUs (AMD EPYC)."]}}